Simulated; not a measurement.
{"formula": "YPd2Ge2", "space_group": "I4/mmm", "property": "relaxed structure and formation energy", "method": {"name": "r²SCAN", "program": "dft", "known_error": "On alloys and other crystals with few anions or none in our tests, it missed measured formation enthalpies by 0.05 eV per atom and volumes by 1.5% on average."}, "notes": ["A learned potential took the relaxation's first steps, and DFT finished it. No distortion of lower symmetry was looked for, except any that an order of spins or orbitals brings, so the crystal may be unstable against one.", "The hull is built from a list of measured and predicted phases of these elements, in the same method. Most of those were relaxed by a learned potential and then loosely by DFT, which in a few left the potential's cell as it was.", "In our tests the cohesive energies of 22 transition metals missed by 0.4 eV per atom on average, and a compound carries its elements' errors in proportion.", "The states at the Fermi level are averaged over about 0.1 eV."], "caution": "Some of these results are doubtful; see the notes after them.", "values": {"formation_energy_eV_per_atom": -0.837, "energy_above_hull_meV_per_atom": 0, "cohesive_energy_eV_per_atom": 4.85, "band_gap_eV": 0.0, "states_at_fermi_level_per_eV_per_atom": 0.47, "unenhanced_sommerfeld_coefficient_mJ_per_K2_per_mol_of_atoms": 1.1, "density_g_per_cm3": 8.16, "volume_Å3_per_atom": 18.19, "magnetic_order": "none", "dimensions_of_bonding": 3, "is_polar": false, "nearest_neighbours_Å": {"Ge–Ge": 2.42, "Pd–Ge": 2.5, "Y–Ge": 3.23}, "neighbours": {"Y": "8 Ge at 3.23 Å and 8 Pd at 3.30 Å [2 more Ge at 3.86 Å]", "Pd": "4 Ge at 2.50 Å, 4 Pd at 2.99 Å and 4 Y at 3.30 Å", "Ge": "1 Ge at 2.42 Å, 4 Pd at 2.50 Å and 4 Y at 3.23 Å [1 more Y at 3.86 Å]"}, "lowest_mixture_of_other_formulas": [{"formula": "Y3Pd4Ge4", "space_group": "Immm", "share_of_atoms": 0.733, "formation_energy_eV_per_atom": -0.957, "structure_is_by_analogy": true}, {"formula": "PdGe", "space_group": "Pnma", "share_of_atoms": 0.267, "formation_energy_eV_per_atom": -0.418, "structure_is_from": "the Materials Project"}], "energy_above_that_mixture_meV_per_atom": -24}, "structure": {"cell": {"a": 4.233, "c": 10.153}, "sites": [["Y", "2a", 0, 0, 0], ["Pd", "4d", 0, 0.5, 0.25], ["Ge", "4e", 0, 0, 0.3807]], "relaxed_in": "r²SCAN", "before_relaxation": {"source": "a calculated one from the Open Quantum Materials Database", "space_group": "I4/mmm", "cell": {"a": 4.285, "c": 10.116}, "sites": [["Y", "2a", 0, 0, 0], ["Pd", "4d", 0, 0.5, 0.25], ["Ge", "4e", 0, 0, 0.379]]}}, "notes_on_the_results": {"notes": ["The formation energy is relative to hcp Y (ferromagnetic in r²SCAN, unlike the real metal; the moments lower it by about 40 meV per atom), fcc Pd (ferromagnetic in r²SCAN, unlike the real metal; the moments lower it by about 10 meV per atom) and diamond Ge.", "Learned potentials relaxed some other structures of this formula and put them higher, and DFT didn't calculate them, so one may still be lower. The nearest is in space group P4/nmm, and is estimated to lie about 40 meV per atom higher.", "The relaxed crystal is itself among the listed phases, one built by analogy with a form of TbPd₂Ge₂.", "No lower state came from starting with parallel spins."]}, "run_times": {"relaxation_and_ground_state": ["The learned potential PET-MAD, first guess at the structure, which DFT may not use (5 atoms): 23 s on 4 vCPUs (Intel Xeon).", "r²SCAN single point, 5 runs (5 atoms): from 3 s (400 k-points, light settings) to 13 s (400 k-points, spin-polarised, light settings) on 4 vCPUs, summing to 36 s.", "r²SCAN relaxation (5 atoms, 400 k-points, 6 steps): 17 s on 4 vCPUs (Intel Xeon 6975P-C).", "r²SCAN single point with band energies (5 atoms, 512 k-points, bands at 210 k-points): 19 s on 4 vCPUs (Intel Xeon 6975P-C).", "Together these used 6.3 vCPU-minutes."]}}